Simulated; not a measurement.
{"formula": "Hf3Co8Ni", "space_group": "R3m", "property": "plasma frequency and Fermi velocity", "method": {"name": "r²SCAN", "program": "The DFT code and BoltzTraP2 26.3.1", "known_error": "In our tests on 28 metals, its plasma frequencies missed the measured ones by 13% in the median and were mostly too high, most of all in the magnets Fe and FeSn, at 1.7 and 2.6 times the measured."}, "notes": ["BoltzTraP2 interpolated the bands from 144 irreducible k-points. The sums over the Fermi surface are at 300 K, without spin–orbit coupling. The plasma frequency is Drude's, unscreened. All electrons are taken to have one mean free path λ, which isn't calculated. Correlations that make electrons heavier are left out.", "These are the figures of the magnetic order that is given, and can change much with that order.", "The remaining notes are on the crystal's structure and ground state.", "r²SCAN puts the magnetic metals Cr, Fe and Co too low in energy beside many of their compounds, so one that has been made can seem unstable, most of all where that element is among its competing phases.", "r²SCAN can give a metal moments that are too large, or that the real one lacks, and can choose the wrong order."], "structure": {"cell": {"a": 4.813, "c": 23.417}, "sites": [["Hf", "3a", 0, 0, 0], ["Hf", "3a", 0, 0, 0.1301], ["Hf", "3a", 0, 0, 0.5165], ["Co", "3a", 0, 0, 0.3196], ["Co", "3a", 0, 0, 0.8185], ["Co", "9b", 0.1672, 0.8328, 0.4012], ["Co", "9b", 0.1694, 0.8306, 0.903], ["Ni", "3a", 0, 0, 0.6352]], "relaxed_in": "r²SCAN", "starting_structure": "a calculated one from the Alexandria database"}, "values": {"plasma_frequency_eV": 2.47, "rms_fermi_velocity_1e5_m_per_s": 2.07, "resistivity_times_mean_free_path_1e-16_ohm_m2": 22.3, "lowest_plasma_frequency_eV": 2.42, "highest_plasma_frequency_eV": 2.49, "resistivity_times_mean_free_path_along_best_axis_1e-16_ohm_m2": 21.3, "resistivity_times_mean_free_path_along_worst_axis_1e-16_ohm_m2": 22.8, "spin_polarisation_of_current_percent": 71}, "ground_state": {"method": "r²SCAN", "program": "dft", "energy_above_hull_meV_per_atom": 57, "magnetic_order": "ferromagnetic"}, "notes_on_the_results": {"notes": ["The plasma frequency is 2.49 eV in the ab plane and 2.42 along c, with a root mean square of 2.47.", "The resistivity times λ is 22.8 × 10⁻¹⁶ Ω m² in the ab plane and 21.3 along c, with a harmonic mean of 22.3.", "The mean plasma frequency is 2.28 eV for the majority spin and 0.94 eV for the minority spin, which add in squares. In these sums the two spins have 0.22 and 0.50 states per eV and atom, with root-mean-square velocities of 3.48 and 0.94 × 10⁵ m/s. With one relaxation time, the current's spin polarisation is 71%, in favour of the majority spin."]}, "run_times": {"this_property": ["r²SCAN single point with band energies, 3 runs (12 atoms, 784 k-points, spin-polarised): from 38 s (bands at 58 k-points) to 1.9 min (bands at 320 k-points) on 16 vCPUs (AMD EPYC), summing to 3.6 min.", "BoltzTraP2, band interpolation and Boltzmann transport, 2 runs (12 atoms, 21 bands): 7 s (144 irreducible k-points) and 8 s (58 irreducible k-points) on 4 vCPUs (AMD EPYC).", "Together these used 58 vCPU-minutes."]}}